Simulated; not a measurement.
{"formula": "ZnO", "space_group": "P6_3mc", "property": "point defect", "of": {"defect": "Ga on Zn's site"}, "method": {"name": "r²SCAN supercell at one k-point, searched from several starting structures in PBEsol, relaxed in VASP, given its energies by single points in our DFT code, corrected for its size, and set against HSE06's band edges, with VASP's changes of energy in a larger supercell of 140 atoms", "program": "VASP 6.6.1 for the supercells' structures, with our DFT code for their energies, our DFT code for the band edges and the permittivity, and pydefect 0.10.1 for the correction", "known_error": "Twenty donors' levels were 0.15 eV from measured ones on average, but the seven deeper than 0.1 eV were 0.4 off and the worst 1.4; formation energies were 0.5 eV off for Schottky and Frenkel pairs, nearly all in halides, and a like calculation of neutral oxygen vacancies was 0.8 eV off; those tests had no larger supercell. All those tests but the oxygen vacancies' had VASP's energies for the supercells, and not our DFT code's. The cells weren't relaxed again in our DFT code, which would usually change the energies only slightly."}, "notes": ["Charges from +1 to −1 were calculated, in a supercell of 72 atoms whose images lie 9.7 Å apart. There, at one mean-value k-point, away from Γ, VASP relaxed eight defect structures with PBEsol, and then, with r²SCAN, the best at each charge that the defect held. A relaxation stops, often at its first step in the second functional, once it is predicted to gain under 4 meV more in the first or 8 meV in the second, and that gain is counted. One that runs out of steps may have up to 50 meV left. The size correction (after Kumagai and Oba) uses a static permittivity of 8.8 to 9.7 by axis.", "The remaining notes are on the crystal's structure and ground state.", "The gap of an oxide of Zn, Cd, In or tetravalent Sn in r²SCAN is often half the real one."], "caution": "Some of these results are doubtful; see the notes after them.", "structure": {"cell": {"a": 3.235, "c": 5.212}, "sites": [["Zn", "2b", "1/3", "2/3", 0], ["O", "2b", "1/3", "2/3", 0.3795]], "relaxed_in": "r²SCAN", "starting_structure": "a measured one from the Crystallography Open Database"}, "values": {"host_band_gap_eV": 2.53, "stable_charges": [1, 0], "further_charges_may_be_stable": true, "transition_levels": [{"charges": "+1/0", "above_valence_band_eV": 2.49, "below_conduction_band_eV": 0.03, "kind": "shallow donor"}], "formation_energy_with_fermi_level_at_valence_band_top_eV": {"+1": -2.57, "0": -0.08}, "formation_energy_with_fermi_level_in_mid_gap_eV": -1.31, "growth_for_these_energies": {"favours_the_defect": "most", "chemical_potentials_from_elements_at_0_K_eV": {"Ga": -0.5, "Zn": 0.0}, "in_equilibrium_with": ["elemental Zn", "solid ZnGa₂O₄ from the Materials Project"]}}, "measured": ["Measured on ZnO (wurtzite, P63mc): defect level below the conduction band 54.5 meV, or 0.0545 eV (for Ga, donor, Zn site).", "Measured on ZnO (P63mc): defect level below the conduction band 55 meV (for Ga, donor, Zn site).", "Measured on ZnO (wurtzite, P63mc): defect level below the conduction band 54.6 meV (for Ga, donor, Zn site, liquid-helium temperature)."], "ground_state": {"method": "r²SCAN", "program": "our DFT code", "energy_above_hull_meV_per_atom": 0, "magnetic_order": "none"}, "notes_on_the_results": {"notes": ["Aligned by the mean electrostatic potential, HSE06's valence-band top lies 0.92 eV below r²SCAN's, and its conduction-band bottom 0.38 eV above r²SCAN's, whose gap is 1.23 eV with the supercell's settings. Unless it is said below, a deep level stays put while those edges move, so its depth changes by that edge's shift.", "The formation energies and levels are from single points in our DFT code with r²SCAN, at the same k-point, on the structures that VASP relaxed: the perfect cell's and the defect's at a charge of +1. The elements' energies are our DFT code's too, as the chemical potentials are. The structures, the spins, the orbitals that decide which states count, the band masses and the changes in the larger supercell are VASP's. So are r²SCAN's own gap and band edges above.", "With r²SCAN, VASP also relaxed the states that are stable or nearly so in a larger supercell, of 140 atoms whose images lie 12.4 Å apart, and corrected them likewise. That changed their energies by −0.02 eV at +1. The results include those changes, while the structures and any other state's energy are the first cell's. Counting from the valence-band top, the first cell alone gave (+1/0) shallow, about 0.034 eV from the conduction-band bottom by a hydrogen-like model.", "The level (+1/0) is shallow: no deeper state of its electron was found by a search that began in PBEsol, and a hydrogen-like model with a calculated band mass of 0.2 free-electron masses binds it by roughly 0.034 eV.", "At a charge of +1, it has 4 O at 1.86 Å, where Zn had 4 O at 1.97 Å.", "At a charge of −1 each of the search's usual starting structures that settled in PBEsol left the extra electrons in its conduction band, which lies too low, or just below it, in an orbital that reaches far from the defect. In the perfect supercell, the best of nine other k-points puts the lowest empty level 1.32 eV higher than the usual one does. So four distorted starting structures were relaxed again at that k-point, whose total energies can't be set against the usual one's. None gave a settled structure with those electrons localised below the usual k-point's conduction band. A DX centre isn't ruled out.", "O₂ is taken as no richer than at 1000 K and 1 bar, and all else is at 0 K. When neutral it costs about nothing, so it mixes freely with the host.", "Only the nearest neighbours are listed, so longer bonds may be left out. HSE06 often makes so wide a gap too narrow, by a few tenths of an eV or, in the widest, by over 2 eV, so levels may lie further from one edge or both than is given, and one just inside the true gap may be missed. The edges' error also passes into the formation energies of charged states, and of those with a shallow or localised carrier."]}, "run_times": {"this_property": ["Our DFT code, r²SCAN single point, 3 runs: from 4 s (4 atoms, 245 k-points) to 24 s (72 atoms, 1 k-point, charged cell) on 4 vCPUs (Intel Xeon), summing to 44 s.", "Our DFT code, HSE06 single point with band energies (4 atoms, 405 k-points, bands at 1 k-point): 16 s on 16 vCPUs (AMD EPYC).", "Our DFT code, r²SCAN single point with band energies (4 atoms, 486 k-points, bands at 4 k-points): 6 s on 4 vCPUs (Intel Xeon Platinum 8488C).", "Our DFT code, r²SCAN DFPT Γ-point phonons, permittivity and Born charges with their ground state (4 atoms, 600 k-points, 600-point k-mesh for the density and further k-points of its own for the field's response): 44 s on 4 vCPUs (Intel Xeon).", "pydefect, finite-size charge corrections, 8 runs: 2 s each on 4 vCPUs (AMD EPYC), summing to 16 s.", "Its runs, timed or not, include those on the perfect crystal, and any on an element, but not those behind its hull of competing phases."]}}